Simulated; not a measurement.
{"formula": "AuSnF6", "space_group": "P-1", "property": "dielectric response", "method": {"name": "r²SCAN+rVV10 finite displacements for the vibrations and the Born charges, by forces and Berry phases, and HSE06 perturbation theory for the electronic permittivity, at 0 K, in its magnetic order", "program": "dft", "known_error": "In our tests of this method on magnetic insulators in which HSE06 gave a value, most of them with a U, the electronic permittivity was typically 5% from the measured one (12 crystals, whose mean errors reached 10%), and the static one typically 7% (15, many measured at room temperature, whose mean errors reached 21%), but no tested crystal was made of layers or chains or had a moment on a 4d or 5d metal."}, "notes": ["Perturbation theory here doesn't take r²SCAN with spin, so the electronic permittivity is HSE06's, on the same structure.", "The indices and the reflectance, at normal incidence, hold well below the gap and above the vibrations, and the polarisability is by Clausius and Mossotti's relation. A single permittivity is a mean over directions, and the single index and the reflectance follow from the mean electronic permittivity. The principal indices are listed lowest first, and the birefringence is their spread.", "Tensors have x along a and y in the plane of a and b, and a Born tensor is that of the atom at its site's listed position, with a row for each direction of the field. An element's sites are numbered in the structure's order.", "The listed frequencies are harmonic, at Γ and transverse, with each degenerate set given once. Stability away from Γ wasn't calculated.", "The values leave out spin–orbit coupling.", "The remaining notes are on the crystal's structure and ground state.", "Without a U, the gap in r²SCAN+rVV10 of a compound with moments on an open d shell can be several times too narrow.", "With spin–orbit coupling a gap in r²SCAN+rVV10 is usually too narrow, so it needn't be nearer the real one than the gap without.", "r²SCAN+rVV10 can choose the wrong magnetic order, or give one to a crystal that really has none."], "values": {"static_permittivity": 5.9, "electronic_permittivity": 2.53, "ionic_permittivity": 3.37, "refractive_index": 1.59, "principal_refractive_indices": [1.511, 1.615, 1.642], "birefringence": 0.131, "reflectance_below_the_gap": 0.052, "electronic_polarisability_Å3_per_formula_unit": 9.2, "static_permittivity_tensor": [[6.1, -0.68, 0.21], [-0.68, 5.34, 1.06], [0.21, 1.06, 6.26]], "electronic_permittivity_tensor": [[2.58, 0.09, -0.02], [0.09, 2.32, 0.08], [-0.02, 0.08, 2.68]], "born_charges_e": [{"site": "Au", "mean": 2.36, "tensor": [[2.52, 0.52, -0.05], [0.15, 1.8, 0.28], [-0.13, 0.24, 2.76]]}, {"site": "Sn", "mean": 4.1, "tensor": [[4.33, -0.68, -0.03], [0.44, 3.54, 0.26], [0.25, 0.37, 4.42]]}, {"site": "F1", "mean": -1.12, "tensor": [[-1.37, -0.22, -0.72], [-0.35, -0.71, -0.35], [-0.76, -0.28, -1.29]]}, {"site": "F2", "mean": -1.09, "tensor": [[-1.2, 0.28, 0.67], [0.14, -0.79, -0.24], [0.63, -0.31, -1.28]]}, {"site": "F3", "mean": -1.02, "tensor": [[-0.86, 0.02, 0.09], [-0.09, -1.17, 0.32], [0.07, 0.28, -1.02]]}], "infrared_active_frequencies_cm-1": [87, 114, 126, 153, 165, 202, 213, 303, 355, 497, 521, 616], "permittivity_that_each_adds": [0.45, 0.43, 0.29, 0.15, 0.12, 0.58, 0.41, 0.11, 0.14, 0.28, 0.3, 0.11], "other_optical_frequencies_cm-1": [80, 126, 179, 236, 249, 305, 402, 495, 595], "highest_polar_longitudinal_frequency_cm-1": 661}, "structure": {"cell": {"a": 5.107, "b": 4.966, "c": 5.602, "alpha": 69.22, "beta": 86.57, "gamma": 60.28}, "sites": [["Au", "1a", 0, 0, 0], ["Sn", "1f", 0.5, 0, 0.5], ["F", "2i", 0.1342, 0.129, 0.2741], ["F", "2i", 0.2233, 0.2114, 0.7306], ["F", "2i", 0.4745, 0.4145, 0.285]], "relaxed_in": "r²SCAN+rVV10", "starting_structure": "a calculated one from the Alexandria database"}, "ground_state": {"method": "r²SCAN+rVV10", "program": "dft", "energy_above_hull_meV_per_atom": 29, "magnetic_order": "antiferromagnetic"}, "notes_on_the_results": {"notes": ["Light that passes straight through the layers has indices of 1.605 and 1.639, which differ by 0.034.", "For a field straight across the layers the static permittivity is 4.73. Of the 3.37 that the ions add to the mean permittivity, 0.58 comes from the vibration at 202 cm⁻¹ (kinetic energy 70% F and 29% Sn), 0.45 from that at 87 cm⁻¹ (45% Au, 35% F and 20% Sn) and 0.43 from that at 114 cm⁻¹ (51% F, 28% Au and 20% Sn). The polar vibrations' mean frequency, weighted by what each adds and taken over inverse squares, is 149 cm⁻¹.", "The lowest optical vibration's kinetic energy is 100% F, and the highest one's 78% F and 22% Sn.", "The structure's symmetry forbids piezoelectricity.", "For comparison, the crystal was relaxed again and calculated wholly in PBEsol, with a U of 2.5 eV on Au, without dispersion forces. Its volume there is 9.2% larger. Its gap on the k-mesh is then 1.60 eV. That gives a mean electronic permittivity of 2.81 and a static one of 5.93, with the lowest vibration at 70 cm⁻¹. That relaxation, and any run in PBEsol with phonons or Berry phases, count in this record's times, but not in its values."]}, "run_times": {"this_property": ["r²SCAN+rVV10 finite-difference Γ-point phonons with their ground state (16 atoms, 72 k-points, spin-polarised): 8.7 min on 16 vCPUs (Intel Xeon).", "r²SCAN+rVV10 single point with Berry-phase polarisation, 25 runs (16 atoms, 120 k-points, spin-polarised): 8 to 38 s each on 16 vCPUs, summing to 11 min.", "HSE06 single point (16 atoms, 24 k-points, spin-polarised): 31 s on 16 vCPUs (Intel Xeon).", "HSE06 DFPT permittivity and Born charges with their ground state (16 atoms, 24 k-points, further k-points of its own for the field's response, spin-polarised): 3.6 min on 32 vCPUs (Intel Xeon).", "PBEsol+U single point, 4 runs (16 atoms, spin-polarised): from 10 s (24 k-points, light settings) to 24 s (45 k-points) on 4 vCPUs (Intel Xeon), summing to 72 s.", "PBEsol+U search for the lowest filling of the orbitals, 2 runs (16 atoms, 12 k-points, spin-polarised, light settings): 9 to 12 s each on 4 vCPUs (Intel Xeon).", "PBEsol+U relaxation, 3 runs (16 atoms, spin-polarised): from 8 s (36 k-points, 2 steps) to 21 s (45 k-points, 11 steps) on 16 vCPUs (Intel Xeon), summing to 48 s.", "PBEsol+U single point with band energies, 2 runs (16 atoms, 160 k-points, spin-polarised): 31 s (bands at 145 k-points) and 31 s (bands at 67 k-points) on 16 vCPUs (Intel Xeon).", "PBEsol+U DFPT Γ-point phonons, permittivity and Born charges with their ground state (16 atoms, 64 k-points, further k-points of its own for the field's response, spin-polarised): 1.9 min on 16 vCPUs (Intel Xeon).", "Together these used 8.4 vCPU-hours."]}}